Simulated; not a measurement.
{"formula": "Sm(NO3)3·6H2O", "space_group": "P-1", "property": "electric field gradients and quadrupole couplings", "method": {"name": "r²SCAN+rVV10", "program": "our DFT code", "known_error": "In our tests on 74 crystals, 83 quadrupole couplings of various elements lay typically 10% from the measured ones, and within 25% four times in five, though small ones can be far off."}, "notes": ["The gradients are for atoms at rest. Vzz is the tensor's principal value of largest size. A coupling is the size of eQVzz/h, for the isotope's tabulated quadrupole moment Q (Stone, IAEA, INDC(NDS)-0833, 2021). A site's number counts its element's sites in the structure's order.", "Our tests had no ²H, and no ¹⁴N in a molecule. Where water or a CH₃, NH₃ or NH₄ group turns, a measured coupling is an average, and can be far smaller.", "Any hyperfine field from the 4f moments of Sm is left out.", "The remaining notes are on the crystal's structure and ground state.", "Sm is calculated as trivalent, with its 4f electrons held in the core, so their moment and levels are left out. Its PAW file is pslibrary's, regenerated with an added f projector that was set by agreement with VASP.", "Sm's empty 4f level may really lie below the conduction band, and narrow the gap.", "The gap in r²SCAN+rVV10 is usually too narrow, unless a real 4f level lies inside it."], "caution": "Some of these results are doubtful; see the notes after them.", "structure": {"cell": {"a": 6.563, "b": 9.065, "c": 11.473, "alpha": 108.31, "beta": 92.1, "gamma": 113.12}, "sites": [["N", "2i", 0.0515, 0.2292, 0.3139], ["N", "2i", 0.256, 0.3308, 0.6764], ["N", "2i", 0.2669, 0.3383, 1.0057], ["H", "2i", 0.1731, 0.6307, 0.8033], ["H", "2i", 0.2307, 0.0344, 0.0089], ["H", "2i", 0.2442, 0.024, 0.5127], ["H", "2i", 0.1902, 0.5955, 0.4708], ["H", "2i", 0.2396, 0.6099, 0.1158], ["H", "2i", 0.2534, 0.8604, 0.9758], ["H", "2i", 0.2702, 0.8514, 0.4531], ["H", "2i", 0.394, 0.6684, 0.8851], ["H", "2i", 0.4537, 0.7597, 0.2105], ["H", "2i", 0.4275, 0.6603, 0.4387], ["H", "2i", 0.4428, 0.8187, 0.6334], ["H", "2i", 0.4451, 0.8375, 0.7763], ["Sm", "2i", 0.1014, 0.9048, 0.2261], ["O", "2i", 0.0215, 0.3609, 0.3483], ["O", "2i", 0.0528, 0.1557, 0.2003], ["O", "2i", 0.0792, 0.1596, 0.3891], ["O", "2i", 0.1071, 0.3662, 0.7275], ["O", "2i", 0.1205, 0.3862, 0.9821], ["O", "2i", 0.2299, 0.9491, 0.043], ["O", "2i", 0.2611, 0.1899, 0.6738], ["O", "2i", 0.2533, 0.1957, 0.9318], ["O", "2i", 0.2444, 0.9423, 0.4342], ["O", "2i", 0.2987, 0.7267, 0.1761], ["O", "2i", 0.3034, 0.7229, 0.8635], ["O", "2i", 0.3239, 0.6999, 0.4839], ["O", "2i", 0.3901, 0.4258, 0.6315], ["O", "2i", 0.4209, 0.427, 0.0972], ["O", "2i", 0.4851, 0.1026, 0.2801]], "relaxed_in": "r²SCAN+rVV10", "starting_structure": "a calculated one from the Materials Project"}, "values": {"sites": {"N1": {"Vzz_1e21_V_per_m2": -0.29, "asymmetry": 0.95, "Vzz_axis": "at 86° to its shortest bond (to O)", "isotope": "14N", "quadrupole_coupling_size_MHz": 0.141, "highest_NQR_line_MHz": 0.139}, "N2": {"Vzz_1e21_V_per_m2": 0.6, "asymmetry": 0.62, "Vzz_axis": "towards a neighbouring O", "isotope": "14N", "quadrupole_coupling_size_MHz": 0.295, "highest_NQR_line_MHz": 0.267}, "N3": {"Vzz_1e21_V_per_m2": -0.46, "asymmetry": 0.99, "isotope": "14N", "quadrupole_coupling_size_MHz": 0.225, "highest_NQR_line_MHz": 0.225}, "H1": {"Vzz_1e21_V_per_m2": 3.97, "asymmetry": 0.08, "isotope": "2H", "quadrupole_coupling_size_MHz": 0.274, "highest_NQR_line_MHz": 0.211}, "H2": {"Vzz_1e21_V_per_m2": 3.94, "asymmetry": 0.12, "isotope": "2H", "quadrupole_coupling_size_MHz": 0.272, "highest_NQR_line_MHz": 0.212}, "H3": {"Vzz_1e21_V_per_m2": 3.94, "asymmetry": 0.12, "isotope": "2H", "quadrupole_coupling_size_MHz": 0.273, "highest_NQR_line_MHz": 0.213}, "H4": {"Vzz_1e21_V_per_m2": 4.09, "asymmetry": 0.1, "isotope": "2H", "quadrupole_coupling_size_MHz": 0.282, "highest_NQR_line_MHz": 0.219}, "H5": {"Vzz_1e21_V_per_m2": 3.77, "asymmetry": 0.14, "isotope": "2H", "quadrupole_coupling_size_MHz": 0.26, "highest_NQR_line_MHz": 0.204}, "H6": {"Vzz_1e21_V_per_m2": 2.95, "asymmetry": 0.16, "isotope": "2H", "quadrupole_coupling_size_MHz": 0.204, "highest_NQR_line_MHz": 0.161}, "H7": {"Vzz_1e21_V_per_m2": 3.08, "asymmetry": 0.15, "isotope": "2H", "quadrupole_coupling_size_MHz": 0.213, "highest_NQR_line_MHz": 0.168}, "H8": {"Vzz_1e21_V_per_m2": 3.53, "asymmetry": 0.13, "isotope": "2H", "quadrupole_coupling_size_MHz": 0.244, "highest_NQR_line_MHz": 0.19}, "H9": {"Vzz_1e21_V_per_m2": 4.03, "asymmetry": 0.13, "isotope": "2H", "quadrupole_coupling_size_MHz": 0.279, "highest_NQR_line_MHz": 0.218}, "H10": {"Vzz_1e21_V_per_m2": 3.42, "asymmetry": 0.14, "isotope": "2H", "quadrupole_coupling_size_MHz": 0.236, "highest_NQR_line_MHz": 0.185}, "H11": {"Vzz_1e21_V_per_m2": 3.12, "asymmetry": 0.13, "isotope": "2H", "quadrupole_coupling_size_MHz": 0.216, "highest_NQR_line_MHz": 0.169}, "H12": {"Vzz_1e21_V_per_m2": 3.18, "asymmetry": 0.12, "isotope": "2H", "quadrupole_coupling_size_MHz": 0.22, "highest_NQR_line_MHz": 0.172}, "Sm": {"Vzz_1e21_V_per_m2": null}, "O1": {"Vzz_1e21_V_per_m2": 20.6, "asymmetry": 0.96, "isotope": "17O", "quadrupole_coupling_size_MHz": 12.7, "highest_NQR_line_MHz": 3.39}, "O2": {"Vzz_1e21_V_per_m2": 21.5, "asymmetry": 0.66, "isotope": "17O", "quadrupole_coupling_size_MHz": 13.3, "highest_NQR_line_MHz": 3.73}, "O3": {"Vzz_1e21_V_per_m2": 21.4, "asymmetry": 0.67, "isotope": "17O", "quadrupole_coupling_size_MHz": 13.3, "highest_NQR_line_MHz": 3.71}, "O4": {"Vzz_1e21_V_per_m2": 21.1, "asymmetry": 0.71, "isotope": "17O", "quadrupole_coupling_size_MHz": 13.1, "highest_NQR_line_MHz": 3.63}, "O5": {"Vzz_1e21_V_per_m2": 20.9, "asymmetry": 0.69, "isotope": "17O", "quadrupole_coupling_size_MHz": 12.9, "highest_NQR_line_MHz": 3.6}, "O6": {"Vzz_1e21_V_per_m2": -14.1, "asymmetry": 0.74, "isotope": "17O", "quadrupole_coupling_size_MHz": 8.7, "highest_NQR_line_MHz": 2.4}, "O7": {"Vzz_1e21_V_per_m2": 22.2, "asymmetry": 0.58, "isotope": "17O", "quadrupole_coupling_size_MHz": 13.7, "highest_NQR_line_MHz": 3.89}, "O8": {"Vzz_1e21_V_per_m2": 21.8, "asymmetry": 0.63, "isotope": "17O", "quadrupole_coupling_size_MHz": 13.5, "highest_NQR_line_MHz": 3.8}, "O9": {"Vzz_1e21_V_per_m2": -14.4, "asymmetry": 0.74, "isotope": "17O", "quadrupole_coupling_size_MHz": 8.89, "highest_NQR_line_MHz": 2.46}, "O10": {"Vzz_1e21_V_per_m2": -15.2, "asymmetry": 0.73, "isotope": "17O", "quadrupole_coupling_size_MHz": 9.44, "highest_NQR_line_MHz": 2.61}, "O11": {"Vzz_1e21_V_per_m2": -12.8, "asymmetry": 0.88, "isotope": "17O", "quadrupole_coupling_size_MHz": 7.94, "highest_NQR_line_MHz": 2.14}, "O12": {"Vzz_1e21_V_per_m2": -13.3, "asymmetry": 0.81, "isotope": "17O", "quadrupole_coupling_size_MHz": 8.22, "highest_NQR_line_MHz": 2.24}, "O13": {"Vzz_1e21_V_per_m2": 20.0, "asymmetry": 0.98, "isotope": "17O", "quadrupole_coupling_size_MHz": 12.4, "highest_NQR_line_MHz": 3.28}, "O14": {"Vzz_1e21_V_per_m2": 20.6, "asymmetry": 0.87, "isotope": "17O", "quadrupole_coupling_size_MHz": 12.8, "highest_NQR_line_MHz": 3.45}, "O15": {"Vzz_1e21_V_per_m2": -11.7, "asymmetry": 0.8, "isotope": "17O", "quadrupole_coupling_size_MHz": 7.24, "highest_NQR_line_MHz": 1.98}}}, "ground_state": {"method": "r²SCAN+rVV10", "program": "our DFT code", "energy_above_hull_meV_per_atom": 0, "magnetic_order_without_4f_moments": "none"}, "notes_on_the_results": {"notes": ["In 10²¹ V/m², Vzz comes out as −7.06 (asymmetry 0.66) at Sm. That isn't given as a value, since the 4f electrons are frozen as a round shell, which leaves out their own gradient.", "By Löwdin's projections, N1's p orbital along the axis of Vzz holds 1.15 electrons, and the two across it 0.98 each on average; N2's p orbital along the axis of Vzz holds 0.98 electrons, and the two across it 1.07 each on average; N3's p orbital along the axis of Vzz holds 1.15 electrons, and the two across it 0.99 each on average. These counts move charge from anions to cations, so they compare only between sites with like neighbours, and to about 0.03 electron. In our tests an imbalance of under 0.2 electron followed the gradient poorly.", "Where the asymmetry is near 1, Vzz's sign and axis say little.", "The remaining notes are on the crystal's structure and ground state.", "Learned potentials relaxed some other structures of this formula and put them higher, and DFT didn't calculate them, so one may still be lower."]}, "run_times": {"this_property": ["Our DFT code, r²SCAN+rVV10 single point with electric field gradients (62 atoms, 72 k-points): 38 s on 16 vCPUs (Intel Xeon).", "Our DFT code, r²SCAN+rVV10 single point (62 atoms, 72 k-points): 76 s on 16 vCPUs (Intel Xeon).", "Together these used 30 vCPU-minutes."]}}